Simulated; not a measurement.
{"formula": "RbB3O5", "space_group": "P2_12_12_1", "property": "dielectric response", "method": {"name": "r²SCAN perturbation theory, at 0 K", "program": "dft", "known_error": "In our tests against measurements, in r²SCAN, electronic permittivities of main-group and closed-shell compounds were typically 4% too high (65 crystals), and static ones under 20 were 4% off (85, mostly measured at room temperature)."}, "notes": ["The indices and the reflectance, at normal incidence, hold well below the gap and above the vibrations, and the polarisability is by Clausius and Mossotti's relation. A single permittivity is a mean over directions, and the single index and the reflectance follow from the mean electronic permittivity. The principal indices are listed lowest first, and the birefringence is their spread.", "Tensors have x along a and y in the plane of a and b, and a Born tensor is that of the atom at its site's listed position, with a row for each direction of the field. An element's sites are numbered in the structure's order.", "The listed frequencies are harmonic, at Γ and transverse, with each degenerate set given once. Stability away from Γ wasn't calculated.", "The static permittivity is for a cell that keeps its shape, so it leaves out any part from a piezoelectric strain.", "The remaining notes are on the crystal's structure and ground state.", "The gap in r²SCAN is typically 20 to 30% too narrow, by our tests."], "values": {"static_permittivity": 5.2, "electronic_permittivity": 2.34, "ionic_permittivity": 2.86, "refractive_index": 1.53, "principal_refractive_indices": [1.471, 1.556, 1.558], "birefringence": 0.088, "reflectance_below_the_gap": 0.044, "electronic_polarisability_Å3_per_formula_unit": 8.47, "static_permittivity_tensor": [[4.98, 0, 0], [0, 5.1, 0], [0, 0, 5.51]], "electronic_permittivity_tensor": [[2.16, 0, 0], [0, 2.43, 0], [0, 0, 2.42]], "born_charges_e": [{"site": "Rb", "mean": 1.25, "tensor": [[1.23, 0.06, -0.13], [0.06, 1.26, 0], [-0.13, -0.04, 1.24]]}, {"site": "B1", "mean": 2.09, "tensor": [[1.01, 0.55, 0.4], [0.44, 2.85, 0.18], [0.25, 0.02, 2.39]]}, {"site": "B2", "mean": 2.47, "tensor": [[2.19, -0.03, -0.03], [-0.45, 2.69, -0.31], [0, -0.63, 2.52]]}, {"site": "B3", "mean": 2.09, "tensor": [[0.89, 0.2, 0.61], [0.15, 2.38, 0.08], [0.33, 0.08, 2.99]]}, {"site": "O1", "mean": -1.65, "tensor": [[-1.61, -0.49, -0.14], [-0.68, -2.18, -0.32], [-0.16, -0.37, -1.17]]}, {"site": "O2", "mean": -1.55, "tensor": [[-0.86, -0.16, -0.01], [-0.1, -2.38, 0.19], [0, 0.31, -1.41]]}, {"site": "O3", "mean": -1.47, "tensor": [[-0.8, -0.34, -0.44], [-0.28, -1.7, -0.54], [-0.34, -0.54, -1.92]]}, {"site": "O4", "mean": -1.55, "tensor": [[-0.85, 0.01, -0.34], [0.06, -1.59, 0.47], [-0.25, 0.46, -2.2]]}, {"site": "O5", "mean": -1.66, "tensor": [[-1.2, -0.24, -0.59], [-0.12, -1.33, -0.38], [-0.43, -0.48, -2.44]]}], "infrared_active_frequencies_cm-1": [58, 63, 66, 76, 77, 81, 86, 87, 101, 108, 110, 118, 150, 157, 178, 180, 187, 188, 227, 253, 280, 294, 309, 319, 324, 364, 429, 434, 453, 463, 463, 487, 493, 515, 532, 549, 559, 590, 614, 659, 661, 681, 683, 685, 686, 745, 748, 754, 755, 759, 770, 807, 827, 833, 887, 896, 942, 964, 965, 969, 1025, 1029, 1072, 1100, 1101, 1107, 1276, 1280, 1296, 1325, 1330, 1359, 1372, 1393, 1397, 1454, 1483, 1497], "permittivity_that_each_adds": [0.33, 0.0, 0.26, 0.0, 0.1, 0.05, 0.0, 0.15, 0.39, 0.31, 0.18, 0.05, 0.0, 0.0, 0.01, 0.01, 0.0, 0.0, 0.0, 0.01, 0.0, 0.0, 0.0, 0.01, 0.01, 0.0, 0.0, 0.01, 0.0, 0.0, 0.01, 0.0, 0.0, 0.0, 0.02, 0.02, 0.0, 0.0, 0.0, 0.0, 0.0, 0.0, 0.0, 0.02, 0.0, 0.0, 0.0, 0.0, 0.01, 0.0, 0.02, 0.0, 0.01, 0.0, 0.12, 0.13, 0.04, 0.12, 0.02, 0.02, 0.0, 0.01, 0.01, 0.03, 0.05, 0.0, 0.0, 0.06, 0.05, 0.04, 0.06, 0.02, 0.0, 0.04, 0.0, 0.0, 0.0, 0.0], "other_optical_frequencies_cm-1": [43, 53, 69, 84, 104, 139, 173, 213, 263, 330, 425, 470, 517, 558, 652, 712, 732, 769, 875, 931, 964, 968, 1094, 1261, 1339, 1379, 1402], "highest_polar_longitudinal_frequency_cm-1": 1497}, "structure": {"cell": {"a": 6.226, "b": 8.461, "c": 8.735}, "sites": [["Rb", "4a", 0.134, 0.1566, 0.3964], ["B", "4a", 0.128, 0.21, 0.7974], ["B", "4a", 0.1315, 0.4996, 0.7563], ["B", "4a", 0.2149, 0.3805, 0.0087], ["O", "4a", 0.0909, 0.061, 0.7435], ["O", "4a", 0.1292, 0.3357, 0.6997], ["O", "4a", 0.1736, 0.2298, 0.9515], ["O", "4a", 0.2175, 0.5072, 0.9131], ["O", "4a", 0.2359, 0.3946, 0.1628]], "relaxed_in": "r²SCAN", "starting_structure": "a measured one from the Crystallography Open Database"}, "ground_state": {"method": "r²SCAN", "program": "dft", "energy_above_hull_meV_per_atom": 1, "magnetic_order": "none"}, "notes_on_the_results": {"notes": ["Of the 2.86 that the ions add to the mean permittivity, 0.39 comes from the vibration at 101 cm⁻¹ (kinetic energy 69% Rb and 23% O), 0.33 from that at 58 cm⁻¹ (86% Rb and 10% O) and 0.31 from that at 108 cm⁻¹ (65% Rb and 26% O). The polar vibrations' mean frequency, weighted by what each adds and taken over inverse squares, is 99 cm⁻¹.", "The lowest optical vibration's kinetic energy is 89% Rb, and the highest one's 69% B and 31% O."]}, "run_times": {"this_property": ["r²SCAN DFPT Γ-point phonons, permittivity and Born charges with their ground state (36 atoms, 24 k-points, further k-points of its own for the field's response): 1.7 min on 16 vCPUs (Intel Xeon)."]}}